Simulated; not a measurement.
{"property": "binding energies and charge levels of a defect pair", "host": "wurtzite GaN", "formula": "GaN", "space_group": "P6_3mc", "defect": "B on a site of Ga next to S on a site of N", "symbol": "B_Ga–S_N", "method": "The defects' values and the gaps are calculated by DFT, and not measured. The main ones are the hybrid HSE06's, with r²SCAN's beside them where those were obtained. The program is the DFT code, a plane-wave PAW code, at 420 eV, with one mean-value k-point in each supercell. In every functional the cell is held at r²SCAN's lattice, and the host's sites and the distances between them are r²SCAN's. At each charge r²SCAN relaxed many starts in the small cell (sites, bonds made or broken, spins and random moves), and the best of those in the main cell. HSE06 then relaxed the best few at the charges that might be stable, with further starts where a carrier might settle on one atom. Charged cells have Kumagai and Oba's correction (Phys. Rev. B 89, 195205), by our own code, with the static permittivity. Band edges are the perfect crystal's in the same functional, a hybrid's from a coarse mesh plus r²SCAN's change to a fine one, and they aren't shifted to the measured gap. As a check of the size, r²SCAN's lowest structures were relaxed again in the large cell. There is no spin–orbit coupling, dispersion term or vibrational energy. Each run's spin is collinear and fixed. Open shells with no net spin were tried only on dangling bonds in a covalent crystal, or where some moments had turned over by themselves. Holes on separate anions were mostly tried only with parallel spins, so their net spin is undecided.", "known_error": "Against 60 measured levels of pairs, most of them in Si and none a deep one in an oxide, this method's HSE06 missed by 0.09 eV on average and by at most 0.42, so close levels or spins may be in the wrong order, and 14 of the 60 came out metastable or at or beyond a band's edge. Against 18 measured binding energies HSE06 missed by 0.21 eV on average and by at most 0.74, nearly always binding too strongly. Other functionals' values weren't checked against measurements. Levels in wide-gap oxides and nitrides are probably less sure, since they move with the share of exact exchange. The large cell moved about 95% of r²SCAN's levels and bindings by 0.09 eV or less, though it tends to move a layered host's further. Searching 61 defects again, with three times the random moves, found a lower state in HSE06 for 5 of them, by 0.2 to 0.5 eV, and at 7 of 183 stable charges.", "definitions": "The two parts are nearest neighbours of their kinds of site, and an interstitial lies beside its partner or on an atom beside it. A binding energy is the separate parts' energy less the pair's, so it's positive where they attract. At a fixed charge the parts share it in the cheapest way that their counted states allow, which may leave a hole (h⁺) or an electron (e⁻) to the crystal. At a given Fermi level each has its own stable charge, and electrons come and go at that level. A neutral defect is the lowest of its neutral state and its charged ones with their carriers given to the crystal, at the band's edge or self-trapped. Each charge has the lowest sites, shape and spin that were found for it, so a level may join states on unlike sites. Levels are thermodynamic. Stable charges, structures and unlabelled values are HSE06's. A level at or just beyond an edge is of a localised state, and may lie inside the real gap, above all where HSE06's is too narrow. Another functional's values are for the same charges, from its own valence band, and may lie outside its own gap. They're left out where no such state was obtained in it, or its lowest isn't counted. A state isn't counted if a carrier has over 30% of its weight spread on the far half of the atoms, so shallow, hydrogen-like levels are missing, and such a donor or acceptor shows as charged across the gap. Nor is one in which the host breaks down at an extreme charge, by joining its anions with more holes than the parts bring or by further atoms leaving their sites, though most that have a milder charge's shape do count, as do most pairs with v_O at +2. Such states weren't searched in full. A state's energy is its cell's less the perfect cell's, with its electrons exchanged at the valence band's top and no reservoir for its atoms. Its nearest atoms are in Å from its middle. An atom's moment is the spin in its share of the cell, which can be a neighbour's dangling bond's. A small v is a vacancy.", "notes_with_values_in_HSE06_unless_they_name_another_method": [], "band_gap_eV": {"HSE06": 3.2, "r2SCAN": 2.35}, "binding_energies": {"at_fixed_charge": [{"reaction": "B_Ga(0) + S_N(+1) → B_Ga–S_N(+1)", "binding_eV": {"HSE06": 0.8, "r2SCAN": 0.77, "r2SCAN_in_the_large_cell": 0.73}}], "by_fermi_level_in_HSE06": [{"fermi_level": "the valence band's top", "reaction": "B_Ga(+1) + S_N(+1) + e⁻ → B_Ga–S_N(+1)", "binding_eV": {"HSE06": 0.76}}, {"fermi_level": "mid-gap", "reaction": "B_Ga(0) + S_N(+1) → B_Ga–S_N(+1)", "binding_eV": {"HSE06": 0.8}}, {"fermi_level": "the conduction band's bottom", "reaction": "B_Ga(0) + S_N(+1) → B_Ga–S_N(+1)", "binding_eV": {"HSE06": 0.8}}], "between_neutral_defects_in_HSE06": {"binding_eV": {"HSE06": 0.8}, "with_their_carriers_in_the_crystal": ["B_Ga–S_N(+1)", "S_N(+1)"]}, "further_apart_in_r2SCAN": {"charge": 1, "about": "Some pairings beyond nearest neighbours, on the nearest pair's kinds of site, each relaxed once at its spin, with no search. A negative energy means that it's bound more strongly.", "pairings": [{"sites_apart_Å": 3.23, "energy_above_the_nearest_pair_eV": {"r2SCAN": 1.09}}, {"sites_apart_Å": 3.73, "energy_above_the_nearest_pair_eV": {"r2SCAN": 0.87}}, {"sites_apart_Å": 3.74, "energy_above_the_nearest_pair_eV": {"r2SCAN": 0.79}}, {"sites_apart_Å": 4.54, "energy_above_the_nearest_pair_eV": {"r2SCAN": 0.65}}]}}, "stable_charges_in_HSE06": [1], "charge_transition_levels": [], "parts_alone": {"B_Ga": {"stable_charges_in_HSE06": [1, 0], "charge_transition_levels": [{"transition": "(+1/0)", "above_valence_band_eV": {"HSE06": 0.04, "r2SCAN": -0.42, "r2SCAN_in_the_large_cell": -0.44}, "below_conduction_band_in_HSE06_eV": 3.15}]}, "S_N": {"stable_charges_in_HSE06": [1], "charge_transition_levels": []}}, "states": [{"method": "HSE06", "charge": 2, "stable_for_fermi_levels_eV": null, "net_spin_μB": 1, "structure": "One B lies 0.62 Å from a 4-fold site of Ga, with 2 N at 1.45 Å and 1 S at 1.94 Å. One S lies on a 4-fold site of N, with 1 B at 1.94 Å, 3 Ga at 2.31 to 2.35 Å and 2 N at 2.81 Å. Those two atoms are 1.94 Å apart. Its largest moments, in μB, are 0.81 on N.", "energy_eV": {"HSE06": 3108.198}, "of_which_Kumagai_Oba_correction_eV": 0.614}, {"method": "HSE06", "charge": 1, "stable_for_fermi_levels_eV": [0.0, 3.2], "net_spin_μB": 0, "structure": "One B lies 0.33 Å from a 4-fold site of Ga, with 3 N at 1.59 to 1.60 Å and 1 S at 2.07 Å. One S lies on a 4-fold site of N, with 1 B at 2.07 Å, 3 Ga at 2.27 to 2.28 Å and 3 N at 2.84 to 2.87 Å. Those two atoms are 2.07 Å apart.", "energy_eV": {"HSE06": 3107.395}, "of_which_Kumagai_Oba_correction_eV": 0.145, "nearest_atoms": ["B 0.00 -0.97 0.35", "S 0.00 0.97 -0.35", "N -1.35 -1.53 -0.27", "N 1.35 -1.53 -0.27", "N 0.00 -0.75 1.94", "Ga -1.79 2.20 0.32", "Ga 1.79 2.21 0.32", "Ga 0.00 1.18 -2.63"], "next_state_found": {"method": "HSE06", "higher_by_eV": {"HSE06": 0.06}, "net_spin_μB": 0, "structure": "One B lies 0.34 Å from a 4-fold site of Ga, with 3 N at 1.59 Å and 1 S at 2.08 Å. One S lies on a 4-fold site of N, with 1 B at 2.08 Å, 3 Ga at 2.26 to 2.27 Å and 3 N at 2.86 Å. Those two atoms are 2.08 Å apart."}}], "search": {"charges_tried": [-1, 0, 1, 2, 3], "r2SCAN_relaxations_in_the_small_cell": 257, "r2SCAN_relaxations_in_the_main_cell": 21, "HSE06_relaxations": 5}, "host_crystal": {"lattice": "relaxed in r²SCAN", "primitive_cell_Å": ["3.1830 0.0000 0.0000", "-1.5915 2.7566 0.0000", "0.0000 0.0000 5.1833"], "atoms_Å": ["Ga 0.0000 1.8377 0.0001", "Ga 1.5915 0.9189 2.5917", "N 0.0000 1.8377 1.9530", "N 1.5915 0.9189 4.5447"], "static_permittivity_in_r2SCAN_xx_yy_zz": [9.6, 9.6, 10.6], "supercells": {"small": {"atoms": 72, "nearest_image_Å": 9.9}, "main": {"atoms": 156, "nearest_image_Å": 12.6, "matrix": [[3, -1, 1], [-2, -3, 2], [1, -2, -2]], "k_point": [0.23, 0.27, 0.25]}, "large": {"atoms": 312, "nearest_image_Å": 16.4}}}, "run_times": ["search of many r²SCAN relaxations, four at a time, in the small cell, 8 runs (72 atoms): 372 to 1,070 s each on 16 vCPUs (AMD EPYC).", "r²SCAN relaxation, in the main cell, 27 runs: 49 to 243 s each on 8 vCPUs (AMD EPYC, Intel Xeon).", "HSE06 band edges, in the primitive cell (4 atoms): 11 s on 32 vCPUs (AMD EPYC).", "r²SCAN band edges, in the primitive cell, 2 runs (4 atoms): 6 to 9 s each on 32 vCPUs (AMD EPYC).", "HSE06 relaxation, in the main cell, 6 runs: 6 to 13 s each on one H100.", "r²SCAN relaxation, in the large cell: 58 s on 32 vCPUs (AMD EPYC).", "r²SCAN relaxation, in the large cell: 6 s on one H100."]}